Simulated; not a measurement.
{"formula": "MgZn2Se3", "space_group": "Cc", "property": "point defect", "of": {"defect": "Li on Zn's site", "site": ["Zn", "4a", 0.0007, 0.2527, 0.5005]}, "method": {"name": "HSE06 supercell at one k-point, with the atoms held where r²SCAN left them after a search in PBEsol, and corrected for its size", "program": "VASP 6.6.1, with our DFT code for the band gap and the permittivities, and pydefect 0.10.1 for the correction", "known_error": "Only two deep acceptors' levels were checked, which were 0.06 and 0.13 eV deeper than measured; it binds localised holes less deeply than our study in r²SCAN, by up to 2 eV in the widest gaps."}, "notes": ["Only the nearest neighbours are listed, so longer bonds may be left out.", "The remaining notes are on the crystal's structure and ground state.", "The gap in r²SCAN is typically 20 to 30% too narrow, by our tests."], "caution": "Some of these results are doubtful; see the notes after them.", "structure": {"cell": {"a": 7.051, "b": 12.238, "c": 7.042, "beta": 109.34}, "sites": [["Mg", "4a", 0, 0.0856, 0], ["Zn", "4a", 0.0007, 0.2527, 0.5005], ["Zn", "4a", 0.0019, 0.4172, 0.0005], ["Se", "4a", 0.37, 0.411, 0.1162], ["Se", "4a", 0.3714, 0.2432, 0.629], ["Se", "4a", 0.3861, 0.0824, 0.1296]], "relaxed_in": "r²SCAN", "starting_structure": "a calculated one from the Alexandria database"}, "values": {"host_band_gap_eV": 2.78, "stable_charges": [0, -1], "further_charges_may_be_stable": true, "transition_levels": [{"charges": "0/-1", "above_valence_band_eV": null, "below_conduction_band_eV": null}]}, "ground_state": {"method": "r²SCAN", "program": "our DFT code", "energy_above_hull_meV_per_atom": 13, "magnetic_order": "none"}, "notes_on_the_results": {"notes": ["Charges from +1 to −1 were calculated, in a supercell of 48 atoms whose images lie 10.8 Å apart. There, at one mean-value k-point, away from Γ, VASP relaxed ten defect structures with PBEsol, and then, with r²SCAN, the best at each charge that the defect held. A relaxation stops, often at its first step in the second functional, once it is predicted to gain under 4 meV more in the first or 8 meV in the second, and that gain is counted. One that runs out of steps may have up to 50 meV left. The size correction (after Kumagai and Oba) uses a static permittivity of 8.4 to 8.5 by axis. Of two sites it is on the one that is lowest at a charge of −1, by 0.02 eV in PBEsol. Its other charges were started only there, and on another site its levels may differ.", "VASP then ran HSE06 on two of the defect's structures and on the perfect cell, with the atoms held. Those are the states that were stable in r²SCAN or might become so, and the hybrid hasn't tested any other charge. The valence-band top is the perfect cell's highest level, moved by r²SCAN's step from its k-point to the true top, and the gap of 2.8 eV is HSE06's by our DFT code.", "As the Fermi level rises through the gap, the defect's charge goes from 0 to −1. (0/−1) isn't settled: at a charge of 0, the study in r²SCAN, with self-interaction taken out, traps its hole, and the hybrid binds it less than that study does, and by under 0.6 eV if at all, on a structure from that study. It isn't known whether the defect can turn positive.", "Counting from the valence-band top, the study from r²SCAN's energies, in the same gap, has (0/−1) at 0.43 eV. That study's energy at a charge of 0 isn't plain r²SCAN's, whose self-interaction tends to spread a carrier. The trapped hole's energy is taken from its orbital, as calculated in the same structure without that carrier.", "At a charge of −1, it has 4 Se at 2.48 to 2.51 Å, where Zn had 4 Se at 2.46 Å.", "With self-interaction taken out, the study in r²SCAN traps a hole 0.43 eV from the valence-band top, at a charge of 0. Methods can differ by half an eV or more on such a carrier, even on one structure.", "These further numbers aren't settled. A state at a charge of 0 isn't counted, since a carrier is bound less than in r²SCAN with its self-interaction taken out. If it is counted, then by HSE06's own states, at 0 and −1, (0/−1) lies 0.11 eV above the valence-band top. The energy of so spread a hole depends on the cell. At its one k-point, the perfect crystal's highest filled level lies 0.07 eV below the valence-band top, and the hole gains up to 0.11 eV by exchange with itself.", "No starting structure put a second hole into the first one's distortion, so a state with two may lie lower than any here, which would deepen its level or add one.", "HSE06 often makes so wide a gap too narrow, by a few tenths of an eV or, in the widest, by over 2 eV, so levels may lie further from one edge or both than is given, and one just inside the true gap may be missed."]}, "run_times": {"this_property": ["Our DFT code, r²SCAN single point (12 atoms, 36 k-points): 13 s on 4 vCPUs (AMD EPYC).", "Our DFT code, HSE06 single point (12 atoms, 36 k-points): 69 s on 16 vCPUs (AMD EPYC).", "Our DFT code, r²SCAN single point with band energies (12 atoms, 4×4×4 k-mesh, bands at 4 k-points): 18 s on 4 vCPUs (AMD EPYC).", "Our DFT code, r²SCAN DFPT Γ-point phonons, permittivity and Born charges with their ground state (12 atoms, 60 k-points, 5×5×5 k-mesh for the density and further k-points of its own for the field's response): 1.8 min on 16 vCPUs (AMD EPYC).", "pydefect, finite-size charge corrections, 15 runs: 3 s each on 4 vCPUs (AMD EPYC), summing to 45 s.", "Its runs, timed or not, include those on the perfect crystal, and the semilocal search for the defect's structures."]}}